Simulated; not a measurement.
{"formula": "CuPu3S6", "space_group": "Cmc2_1", "property": "electric field gradients and quadrupole couplings", "method": {"name": "r²SCAN", "program": "dft", "known_error": "In our tests on 74 crystals, none a known magnet or with a U, 83 quadrupole couplings lay typically 10% from the measured ones, but small ones can be far off, and in four salts with nearly degenerate d orbitals Fe's Mössbauer splittings were mostly 1.6 to 3 times too large."}, "notes": ["The gradients are for atoms at rest. Vzz is the tensor's principal value of largest size. A coupling is the size of eQVzz/h, for the isotope's tabulated quadrupole moment Q (Stone, IAEA, INDC(NDS)-0833, 2021). A site's number counts its element's sites in the structure's order.", "Spin–orbit coupling is left out, which can move the gradients at and beside Pu. In our tests it moved some heavy elements' by next to nothing, and Bi's in Bi₂Se₃ by over half.", "The gradients are those of the magnetic state, whose order, uneven filling of the orbitals or slight distortion can give a site a gradient or an asymmetry that the structure's symmetry forbids. Where it makes a site's atoms differ, the largest is given. An NQR line leaves out the hyperfine field of that order, which would split it.", "The remaining notes are on the crystal's structure and ground state.", "A partly filled 5f shell has several states in r²SCAN, and a calculation can end in one that is up to 0.1 eV per atom above the lowest, with another gap and another ranking of the magnetic orders.", "r²SCAN puts the filled 5f levels of plutonium too high and the empty ones too low, which can close a gap, and then makes its magnetic order unreliable.", "r²SCAN can give a metal moments that are too large, or that the real one lacks, and can choose the wrong order."], "caution": "Some of these results are doubtful; see the notes after them.", "structure": {"cell": {"a": 10.667, "b": 13.22, "c": 6.38}, "sites": [["Cu", "4a", 0, 0.1942, 0], ["Pu", "4a", 0, 0.3878, 0.3634], ["Pu", "8b", 0.1776, 0.1051, 0.4371], ["S", "4a", 0, 0.034, 0.1401], ["S", "4a", 0, 0.221, 0.642], ["S", "8b", 0.1615, 0.4762, 0.6513], ["S", "8b", 0.1691, 0.2685, 0.1645]], "relaxed_in": "r²SCAN", "starting_structure": "a calculated one from the Alexandria database"}, "values": {"sites": {"Cu": {"Vzz_1e21_V_per_m2": -1.24, "asymmetry": 0.16, "Vzz_axis": "towards a neighbouring S", "isotope": "63Cu", "quadrupole_coupling_size_MHz": 6.6, "highest_NQR_line_MHz": 3.32}, "Pu1": {"Vzz_1e21_V_per_m2": null}, "Pu2": {"Vzz_1e21_V_per_m2": null}, "S1": {"Vzz_1e21_V_per_m2": 2.47, "asymmetry": 0.24, "isotope": "33S", "quadrupole_coupling_size_MHz": 4.14, "highest_NQR_line_MHz": 2.09}, "S2": {"Vzz_1e21_V_per_m2": 2.92, "asymmetry": 0.21, "isotope": "33S", "quadrupole_coupling_size_MHz": 4.9, "highest_NQR_line_MHz": 2.47}, "S3": {"Vzz_1e21_V_per_m2": -1.63, "asymmetry": 0.4, "isotope": "33S", "quadrupole_coupling_size_MHz": 2.73, "highest_NQR_line_MHz": 1.4}, "S4": {"Vzz_1e21_V_per_m2": 3.05, "asymmetry": 0.42, "isotope": "33S", "quadrupole_coupling_size_MHz": 5.11, "highest_NQR_line_MHz": 2.63}}}, "ground_state": {"method": "r²SCAN", "program": "dft", "energy_above_hull_meV_per_atom": 7, "magnetic_order": "ferromagnetic", "kind_of_order_is_decided_in_this_method": false}, "notes_on_the_results": {"notes": ["In 10²¹ V/m², Vzz comes out as +12.8 (asymmetry 0.97) at Pu1 and −19.9 (asymmetry 0.76) at Pu2. That isn't given as a value, since the f shell may be partly filled, and this calculation can't be relied on for which of its orbitals are filled.", "By Löwdin's projections, Cu's d orbitals hold 9.68 electrons, and dxy + dx²−y² − (dxz + dyz)/2 − dz² is −0.01, with z along the axis of Vzz. These counts move charge from anions to cations, so they compare only between sites with like neighbours, and to about 0.03 electron. A positive imbalance makes Vzz more positive, but uneven p orbitals, which aren't counted, often outweigh it.", "At S1, S2, S3 and S4, a coarser mesh of k-points may change the gradient by up to a quarter, or by 0.04 × 10²¹ V/m² where it is small.", "Where the asymmetry is near 1, Vzz's sign and axis say little.", "The remaining notes are on the crystal's structure and ground state.", "The search of magnetic orders also led to another form, with space group Cmc2_1 and 22.50 Å³ per atom, which is 5 meV per atom lower.", "The ground state's moments on plutonium are the spins alone, without the orbital moments that spin–orbit coupling brings. The real moments on plutonium, and their order, may be quite different, or they may vanish.", "The magnetic order is undecided, since the lowest states are too close to rank with confidence.", "The gap depends on the order: in r²SCAN and on the same k-points, another state, with opposed spins and no net moment, has a gap of 0.22 eV.", "Spin–orbit coupling takes the ground state's density of states at the Fermi level from 0.84 to 1.00 per eV per atom. So large a change may come from a sharp peak, and is then unreliable."]}, "run_times": {"this_property": ["r²SCAN single point with electric field gradients, with its SCF unconverged, 2 runs (20 atoms, 432 k-points, spin-polarised): 20 to 57 min each on 16 vCPUs (Intel Xeon).", "r²SCAN single point with electric field gradients (20 atoms, 432 k-points, spin-polarised): 36 min on 32 vCPUs (Intel Xeon).", "r²SCAN single point with electric field gradients (20 atoms, 200 k-points, spin-polarised): 32 min on 16 vCPUs (Intel Xeon).", "r²SCAN single point (20 atoms, 192 k-points, spin-polarised): 32 min on 16 vCPUs (Intel Xeon).", "Together these used 57 vCPU-hours."]}}